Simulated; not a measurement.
{"formula": "WMo14Cr", "space_group": "P4/mmm", "property": "relaxed structure and formation energy", "method": {"name": "r²SCAN", "program": "dft", "known_error": "On magnetic metals in our tests, it missed measured formation enthalpies by 0.08 eV per atom and volumes by 2% on average. Its competing phases and elements may have used any of our builds. Put on one zero, their energies agreed within 0.13 meV per atom in nine of ten, but about one magnetic run in fifty ended in another state."}, "notes": ["A learned potential took the relaxation's first steps, and DFT finished it. No distortion of lower symmetry was looked for, except any that an order of spins or orbitals brings, so the crystal may be unstable against one.", "The values with spin–orbit coupling rest on a further run, with no atom moved and the spins started along c. All the others leave it out.", "The hull is built from a list of measured and predicted phases of these elements, in the same method. Most of those were relaxed by a learned potential and then loosely by DFT, which in a few left the potential's cell as it was.", "In our tests the cohesive energies of 22 transition metals missed by 0.4 eV per atom on average, and a compound carries its elements' errors in proportion.", "The states at the Fermi level are averaged over about 0.1 eV.", "A label such as Mo1 counts that element's sites, in the structure's order.", "The formation energy is relative to bcc W, bcc Mo and antiferromagnetic bcc Cr.", "Our list of phases has no other structure of this formula, so none was compared.", "r²SCAN puts the magnetic metals Cr, Fe and Co too low in energy beside many of their compounds, so one that has been made can seem unstable, most of all where that element is among its competing phases. In our tests, the formation energies of CoSb, Co₂P, Zr₂Co, HfCo₂, FeGe, FeSi and Cr₃Si lay about 0.1 to 0.2 eV per atom above measured ones, but those of Pt's alloys with Cr or Fe (CrPt₃, FePt, FePt₃ and Fe₃Pt) lay about as far below.", "r²SCAN can give a metal moments that are too large, or that the real one lacks, and can choose the wrong order."], "structure": {"cell": {"a": 6.275, "c": 6.276}, "sites": [["W", "1a", 0, 0, 0], ["Mo", "1b", 0, 0, 0.5], ["Mo", "1d", 0.5, 0.5, 0.5], ["Mo", "2e", 0, 0.5, 0.5], ["Mo", "2f", 0, 0.5, 0], ["Mo", "8r", 0.2516, 0.2516, 0.2488], ["Cr", "1c", 0.5, 0.5, 0]], "relaxed_in": "r²SCAN", "before_relaxation": {"source": "a calculated one from the Alexandria database", "space_group": "P4/mmm", "cell": {"a": 6.307, "c": 6.307}, "sites": [["W", "1a", 0, 0, 0], ["Mo", "1b", 0, 0, 0.5], ["Mo", "1d", 0.5, 0.5, 0.5], ["Mo", "2e", 0, 0.5, 0.5], ["Mo", "2f", 0, 0.5, 0], ["Mo", "8r", 0.2523, 0.2523, 0.2481], ["Cr", "1c", 0.5, 0.5, 0]]}}, "values": {"formation_energy_eV_per_atom": 0.038, "energy_above_hull_meV_per_atom": 39, "cohesive_energy_eV_per_atom": 5.6, "band_gap_eV": 0.0, "states_at_fermi_level_per_eV_per_atom": 0.5, "unenhanced_sommerfeld_coefficient_mJ_per_K2_per_mol_of_atoms": 1.19, "density_g_per_cm3": 10.61, "volume_Å3_per_atom": 15.44, "magnetic_order": "ferromagnetic", "kind_of_order_is_decided_in_this_method": true, "net_moment_μB_per_formula_unit": 0.6, "formation_energy_with_spin_orbit_eV_per_atom": 0.039, "band_gap_with_spin_orbit_eV": 0.0, "states_at_fermi_level_with_spin_orbit_per_eV_per_atom": 0.5, "dimensions_of_bonding": 3, "is_polar": false, "nearest_neighbours_Å": {"Mo–Cr": 2.7, "Mo–Mo": 2.71, "W–Mo": 2.72}, "neighbours": {"W": "14 Mo (8 at 2.72 and 6 at 3.14 Å)", "Mo1": "12 Mo (8 at 2.73 and 4 at 3.14 Å) and 2 W at 3.14 Å", "Mo2": "12 Mo (8 at 2.71 and 4 at 3.14 Å) and 2 Cr at 3.14 Å", "Mo3": "14 Mo (8 at 2.72 and 6 at 3.14 Å)", "Mo4": "10 Mo (8 at 2.71 and 2 at 3.14 Å), 2 W at 3.14 Å and 2 Cr at 3.14 Å", "Mo5": "1 Cr at 2.70 Å, 12 Mo (6 at 2.71 to 2.73 and 6 at 3.12 to 3.16 Å) and 1 W at 2.72 Å", "Cr": "14 Mo (8 at 2.70 and 6 at 3.14 Å)"}, "lowest_mixture_of_other_formulas": [{"formula": "Mo", "share_of_atoms": 0.812}, {"formula": "WMo", "space_group": "Pm-3m", "share_of_atoms": 0.125, "formation_energy_eV_per_atom": -0.008, "structure_is_from": "OQMD"}, {"formula": "Cr", "share_of_atoms": 0.062}], "energy_above_that_mixture_meV_per_atom": 39}, "run_times": {"relaxation_and_ground_state": ["The learned potential PET-OMat, first guess at the structure, which DFT may not use (16 atoms): 10 s on 4 vCPUs (AMD EPYC).", "r²SCAN single point, 3 runs (16 atoms): from 9 s (128 k-points, light settings) to 26 s (128 k-points, spin-polarised, light settings) on 4 vCPUs (AMD EPYC), summing to 57 s.", "r²SCAN single point, 11 runs: from 16 s (32 atoms, 64 k-points, spin-polarised, light settings) to 1.8 min (64 atoms, 32 k-points, spin-polarised, light settings) on 16 vCPUs (AMD EPYC), summing to 6.4 min.", "r²SCAN relaxation, 3 runs (16 atoms): from 11 s (150 k-points, 5 steps) to 26 s (128 k-points, spin-polarised, 6 steps) on 16 vCPUs (AMD EPYC), summing to 63 s.", "r²SCAN single point (32 atoms, 4×4×4 k-mesh, spin-polarised, light settings): 86 s on 16 vCPUs (AMD EPYC).", "r²SCAN single point, 2 runs (16 atoms, spin-polarised, light settings): 50 s (128 k-points) and 62 s (108 k-points) on 4 vCPUs (AMD EPYC).", "r²SCAN relaxation, 10 runs (spin-polarised): from 2.5 min (32 atoms, 72 k-points, 5 steps) to 19 min (64 atoms, 36 k-points, 5 steps) on 16 vCPUs, summing to 68 min.", "r²SCAN single point with band energies (16 atoms, 864 k-points, bands at 100 k-points, spin-polarised): 46 s on 16 vCPUs (AMD EPYC).", "r²SCAN single point with density of states (16 atoms, 5×5×5 k-mesh, 10×10×10 k-mesh for the density of states, spin-polarised): 23 s on 16 vCPUs (AMD EPYC).", "r²SCAN+SOC single point with density of states (16 atoms, 5×5×5 k-mesh, 10×10×10 k-mesh for the density of states): 81 s on 16 vCPUs (AMD EPYC).", "Together these used 21 vCPU-hours."]}}